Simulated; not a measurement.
{"formula": "IrSb3S6", "space_group": "P2_1/m", "property": "lattice thermal conductivity", "of": {"temperature_K": 600}, "method": {"name": "the phonons' Boltzmann equation with three-phonon, four-phonon and isotope scattering, and wave-like tunnelling between branches, on forces from r²SCAN+rVV10", "program": "The DFT code, phono3py 4.13 and FourPhonon 1.3, with our own scripts for the force constants", "known_error": "In our test of r²SCAN+rVV10 near 300 K on 14 crystals of layers or chains, and none of molecules, it was typically a factor of 1.4 from the measured value, and mostly too high."}, "notes": ["The crystal is taken as perfectly ordered, and any mixing of its elements on one kind of site, as in a solid solution, would usually lower the conductivity, and greatly if their masses differ widely.", "The conductivity is a mean over directions, for the perfect lattice as it is at 0 K, whether or not that survives to this temperature.", "The force constants were fitted to the forces in 70 randomly displaced supercells, with Born charges found by perturbation theory with r²SCAN.", "The strongest bonds set the cubic forces' share, which says little of a loosely held atom.", "The carriers' medians are weighted by the heat that each mode carries, and that of the free path needn't be the product of the other two. These medians follow whichever modes still carry the heat, so more scattering can raise them.", "Branches are counted from the lowest at each wavevector.", "The phonons' mesh has 315 wavevectors, and a listed mode's share of the heat is that of all its equivalent wavevectors together. The modes nearest Γ also stand for the longer waves that the mesh misses, so their shares, and those of the lowest frequencies, depend on the mesh. The four-phonon rates are sampled at random, so the lifetime and share of a mode that is scattered mostly that way can be far off.", "Tunnelling between branches is in the conductivity, and is left out of the shares of the heat and of the medians.", "An element's sites are numbered in the order in which the structure lists them.", "Wavevectors q are in the reciprocal axes of the conventional cell.", "The values leave out spin–orbit coupling.", "The remaining notes are on the crystal's structure and ground state.", "Without spin–orbit coupling, a narrow gap in r²SCAN+rVV10 of a compound of Sb, Te, Hg or Tl can be too wide as well as too narrow."], "caution": "Some of these results are doubtful; see the notes after them.", "structure": {"cell": {"a": 8.81, "b": 3.704, "c": 13.868, "beta": 92.99}, "sites": [["Ir", "2e", 0.1659, 0.25, 0.0427], ["Sb", "2e", 0.3196, 0.25, 0.5308], ["Sb", "2e", 0.4943, 0.25, 0.8523], ["Sb", "2e", 0.9654, 0.25, 0.2831], ["S", "2e", 0.3201, 0.25, 0.1878], ["S", "2e", 0.5873, 0.25, 0.5921], ["S", "2e", 0.6763, 0.25, 0.0049], ["S", "2e", 0.692, 0.25, 0.3196], ["S", "2e", 0.9578, 0.25, 0.6038], ["S", "2e", 0.9874, 0.25, 0.9098]], "relaxed_in": "r²SCAN+rVV10", "starting_structure": "a calculated one from the Alexandria database"}, "values": {"conductivity_W_per_m_K": 1.2, "conductivity_by_axis_W_per_m_K": {"a": null, "b": 2.8, "c": null}, "isotopically_pure_conductivity_W_per_m_K": 1.2, "conductivity_in_100_nm_grains_W_per_m_K": 1.1, "frequency_below_which_heat_is_carried_in_100_nm_grains_cm-1": {"50%": 57, "90%": 119}, "percent_of_heat_by_the_lowest_three_branches_in_100_nm_grains": 26, "lattice_thermal_diffusivity_mm2_per_s": 0.67, "isochoric_heat_capacity_MJ_per_m3_K": 1.79, "heat_carriers": {"median_free_path_nm": 6.3, "median_speed_km_per_s": 1.7, "median_lifetime_ps": 3.3, "percent_of_heat_capacity_that_carries_half_the_heat": 2.6}, "frequency_below_which_heat_is_carried_cm-1": {"50%": 53, "90%": 112}, "percent_of_heat_by_frequency_cm-1": {"0 to 20": 14, "20 to 40": 27, "40 to 60": 17, "60 to 80": 15, "80 to 100": 12, "100 to 120": 6, "120 to 140": 3, "140 to 160": 2, "over 160": 4}, "percent_of_heat_by_branch": {"1": 9, "2": 13, "3": 7, "4": 13, "5": 7, "6": 3, "7 to 60": 48}, "modes_that_carry_the_most_heat": [{"branch": 4, "at": "q = (0, 1/15, 0)", "equivalent_wavevectors": 2, "frequency_cm-1": 28, "speed_km_per_s": 4.6, "lifetime_ps": 24, "percent_of_heat": 5.5}, {"branch": 4, "at": "q = (1/7, 1/15, 0)", "equivalent_wavevectors": 4, "frequency_cm-1": 31, "speed_km_per_s": 3.7, "lifetime_ps": 9.5, "percent_of_heat": 2.4}, {"branch": 2, "at": "q = (0, 1/15, 0)", "equivalent_wavevectors": 2, "frequency_cm-1": 14, "speed_km_per_s": 2.3, "lifetime_ps": 36, "percent_of_heat": 2.0}, {"branch": 2, "at": "q = (1/7, 1/15, 0)", "equivalent_wavevectors": 4, "frequency_cm-1": 19, "speed_km_per_s": 2.3, "lifetime_ps": 16, "percent_of_heat": 1.6}, {"branch": 5, "at": "q = (0, 1/15, 1/3)", "equivalent_wavevectors": 4, "frequency_cm-1": 36, "speed_km_per_s": 3.3, "lifetime_ps": 5.9, "percent_of_heat": 1.6}, {"branch": 3, "at": "q = (1/7, 0, 0)", "equivalent_wavevectors": 2, "frequency_cm-1": 18, "speed_km_per_s": 3.0, "lifetime_ps": 19, "percent_of_heat": 1.6}, {"branch": 1, "at": "q = (1/7, 1/15, 0)", "equivalent_wavevectors": 4, "frequency_cm-1": 16, "speed_km_per_s": 2.1, "lifetime_ps": 17, "percent_of_heat": 1.4}, {"branch": 2, "at": "q = (0, 0, 1/3)", "equivalent_wavevectors": 2, "frequency_cm-1": 17, "speed_km_per_s": 1.9, "lifetime_ps": 16, "percent_of_heat": 1.0}], "heat_capacity_weighted_anharmonic_linewidth_percent_of_frequency": 6.4, "cubic_forces_at_classical_thermal_displacements_percent_of_harmonic": 23, "four_phonon_percent_of_heat_carrying_phonons_scattering": 16, "tunnelling_percent_of_conductivity": 19}, "ground_state": {"method": "r²SCAN+rVV10", "program": "dft", "energy_above_hull_meV_per_atom": 60, "magnetic_order": "none"}, "notes_on_the_results": {"notes": ["The lowest value by direction isn't settled, since much of it is tunnelling between modes, which this method overestimates across weakly bound layers or chains. So only the highest counts as a value. The middle principal value, 0.52, may be too high, since 39% of it is tunnelling between modes, which this method overestimates across weakly bound chains or molecules.", "The conductivity would be 21% higher without four-phonon scattering, and 8% lower in the relaxation-time approximation.", "Our own correction for the longest sound waves, which phono3py's mesh samples poorly, gives 7% of the conductivity.", "The grains' walls are taken to scatter every phonon. The conductivity in grains includes 0.23 W/(m K) of tunnelling, which was calculated again with the walls' scattering added to the modes' widths.", "Tunnelling isn't calculated again for the mean values without four-phonon scattering and with one isotope of each element, but is held at 0.23 W/(m K).", "By the fitted force constants, the lowest optical mode at Γ is 22 cm⁻¹, moving the atoms mostly along a, with 54% of its kinetic energy on Sb (23% on Sb3 and 22% on Sb1), 24% on S and 22% on Ir; and the lowest mode of the waves that double the cell, at q = (0, 0, 1/2), is 18 cm⁻¹, moving the atoms mostly along a, with 45% of its kinetic energy on Ir, 32% on Sb (30% on Sb2) and 23% on S. Under 40 cm⁻¹ the fit can be off by tens of cm⁻¹, and can hide a weak instability. A mode can be low because its atoms are heavy, so these shares needn't show which atom is held most loosely.", "At 600 K its phonons are strongly damped. Heat then also shifts their frequencies, which is left out, and can change the value by a third or more.", "A separate calculation of its harmonic spectrum, by frozen waves, found no imaginary mode at its own wavevectors."]}, "run_times": {"this_property": ["Drawing of randomly displaced supercells: 1 s on 4 vCPUs (AMD EPYC).", "r²SCAN+rVV10 single point, 74 runs: from 10 s (60 atoms, 2×2×2 k-mesh) to 90 s (100 atoms, 2×2×2 k-mesh) on 16 vCPUs, summing to 32 min.", "r²SCAN DFPT permittivity and Born charges with their ground state (20 atoms, 56 k-points, further k-points of its own for the field's response): 2.6 min on 16 vCPUs (Intel Xeon).", "phono3py and FourPhonon, phonon Boltzmann transport with three-phonon scattering and randomly sampled four-phonon processes, after a fit of force constants to given forces (20 atoms, 315 three-phonon q-points): 4.7 min on 16 vCPUs (Intel Xeon).", "Together these used 11 vCPU-hours."]}}